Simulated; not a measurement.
{"material": "amorphous Al₉₅Zr₅ oxide", "nominal_atomic_percent": {"Al": 37.62, "O": 60.4, "Zr": 1.98}, "how_its_cells_were_made": "The learned potential PET-MAD-S 1.6 cooled 6 melts of about 101 atoms (starting temperature 3200 to 3300 K) at 70 to 73 K/ps, with its pressure corrected to DFT's, to 45% of their starting temperature, and then to 300 K in a few ps. VASP, in r²SCAN+rVV10 without spin, then relaxed each glass's atoms and volume at 0 K. Springs kept the hot anions from pairing. So fast a quench leaves more disorder than a real glass has, and the composition may really crystallise or unmix.", "cell": "Number 1 of 6. One cell's values scatter about the glass's.", "atoms_in_the_cell": {"Al": 38, "O": 61, "Zr": 2}, "structure": {"method": "A learned potential's quench, last relaxed in r²SCAN+rVV10 by our DFT code.", "cubic_cell_side_angstrom": 10.331, "positions_angstrom": {"Al": [[5.26, 4.33, 9.75], [10.23, 4.27, 3.96], [0.78, 7.06, 9.94], [1.67, 2.34, 9.43], [9.68, 7.48, 7.21], [1.98, 9.03, 6.05], [6.69, 8.8, 2.96], [3.6, 9.29, 3.74], [7.63, 3.27, 9.3], [4.33, 7.5, 6.25], [7.44, 8.72, 5.86], [6.16, 3.07, 5.04], [9.97, 10.32, 7.94], [1.99, 5.82, 7.27], [3.0, 8.97, 0.7], [5.24, 8.79, 9.21], [7.66, 9.3, 10.25], [0.86, 1.42, 5.29], [0.35, 10.12, 0.1], [7.83, 6.43, 9.09], [1.24, 6.63, 2.5], [5.03, 4.19, 2.4], [8.29, 0.77, 4.22], [9.41, 2.03, 1.57], [4.46, 6.89, 1.74], [0.93, 10.2, 3.15], [10.2, 4.33, 0.71], [10.07, 4.56, 8.08], [5.94, 6.36, 4.36], [3.87, 6.44, 9.26], [3.76, 3.49, 7.27], [6.89, 0.64, 7.84], [8.07, 5.34, 6.04], [9.05, 7.16, 3.98], [4.12, 0.67, 5.9], [6.63, 2.09, 1.8], [8.93, 2.42, 6.5], [2.97, 4.96, 4.54]], "O": [[4.62, 7.58, 8.06], [7.53, 9.31, 1.59], [10.15, 1.25, 6.77], [5.48, 5.81, 2.69], [6.0, 2.99, 3.3], [7.19, 9.75, 4.41], [8.08, 1.94, 8.11], [9.02, 7.93, 5.55], [6.36, 10.28, 9.44], [0.04, 0.43, 1.68], [1.69, 1.53, 3.61], [6.57, 4.82, 5.27], [3.52, 3.81, 3.25], [1.38, 5.33, 3.75], [7.91, 2.44, 0.53], [0.49, 8.9, 7.22], [8.72, 4.06, 7.05], [7.36, 7.23, 3.52], [9.11, 5.48, 4.6], [8.02, 9.75, 7.18], [2.28, 0.6, 6.12], [4.68, 2.66, 5.96], [5.22, 0.99, 1.49], [7.6, 2.02, 5.38], [3.89, 9.1, 5.6], [6.09, 7.57, 5.74], [6.9, 7.86, 9.57], [2.88, 2.03, 0.57], [9.18, 9.84, 9.56], [0.35, 2.7, 0.38], [4.96, 8.36, 2.93], [8.1, 1.52, 2.7], [9.7, 3.78, 2.34], [0.25, 5.93, 7.07], [10.24, 7.64, 2.85], [10.27, 3.0, 5.13], [5.84, 2.77, 8.92], [9.56, 7.18, 9.13], [2.5, 7.29, 6.45], [4.23, 4.88, 8.31], [4.21, 6.18, 4.9], [1.83, 9.05, 4.23], [2.78, 7.29, 2.06], [4.29, 5.52, 0.42], [9.98, 0.31, 4.38], [2.13, 6.49, 8.96], [9.16, 4.56, 9.59], [4.4, 7.89, 0.25], [3.75, 9.9, 9.61], [5.42, 3.37, 0.94], [3.24, 2.28, 8.44], [0.69, 5.87, 0.93], [2.75, 9.99, 2.13], [6.85, 5.0, 9.44], [1.31, 8.64, 0.2], [1.22, 3.84, 8.47], [2.63, 4.47, 6.22], [0.95, 0.72, 9.09], [5.34, 0.38, 7.14], [4.27, 0.65, 4.08], [8.04, 6.54, 7.33]], "Zr": [[4.56, 1.39, 9.83], [3.41, 1.74, 2.56]]}}, "density": {"method": "The volume that VASP's r²SCAN+rVV10 gave after the learned potential's quench.", "known_error": "It was 4% from the measured density (root mean square) in 45 oxide glasses and dense films.", "g_per_cm3": 3.29}, "thermal_conductivity": {"method": "Calculated by the harmonic theory of Allen and Feldman, in r²SCAN+rVV10 without spin, by our plane-wave PAW DFT code. That relaxed the cell's atoms again at its volume, to 0.003 eV/Å, and found its force constants by perturbation theory, at 500 eV and Γ. They were interpolated to 4×4×4 wavevectors, with the long-ranged forces of the Born charges. A mode's diffusivity sums its couplings to the others by the heat flux, and we gave that sum's delta function a Gaussian's standard deviation of 1.5 meV, which is four spacings of the lower half of the modes. The modes have Bose–Einstein statistics, and the structure is frozen at every temperature. Anharmonicity, the long free paths of sound waves, any electrons' heat and a film's interfaces are left out.", "known_error": "It usually reads low, and it failed its check on films. For about 55 bulk oxide glasses at room temperature, it gave a median 0.8 of the measured value, and 0.65 to 1.1 for eight in ten. About a quarter of those were measured as diffusivities, which we multiplied by our own heat capacities. For 19 oxide and nitride films the median was 0.8 too, but that range was 0.5 to 1.6, and it predicted the changes between one laboratory's films no better than assuming none. In–Zn and In–Ga–Zn oxides read 0.45 to 0.75, and no oxide of Hf or Zr could be checked. Other temperatures are nearly unchecked, and the cold values can be much lower still, as Si₃N₄'s was at 100 K.", "at_300_k_w_per_m_k": 1.49, "along_x_y_and_z_at_300_k_w_per_m_k": [1.53, 1.46, 1.47], "by_temperature_w_per_m_k": {"100 K": 0.557, "150 K": 0.889, "200 K": 1.15, "250 K": 1.34, "300 K": 1.49, "400 K": 1.67, "500 K": 1.78, "600 K": 1.84}}, "dielectric_response": {"method": "Perturbation theory in r²SCAN+rVV10 by our DFT code, on a shifted 2×2×2 mesh, with the ions' part from the harmonic modes at Γ. One soft mode can dominate that part in a cell.", "known_error": "These weren't themselves checked against measurements. In 356 oxide cells both constants were a median 2% above those of a method in VASP, whose static constant erred by about 25% against measured oxides. That one was 1.6 to 1.8 times too high for five of nine films with much La or Zr, and only 0.4 to 0.6 of the four highest measured constants, those of Nb₂O₅, SrTa₂O₆, LaLuO₃ and a bismuth borate.", "electronic_dielectric_constant": 2.91, "static_dielectric_constant": 9.79, "mean_born_charges_e": {"Al": 2.78, "O": -1.88, "Zr": 4.51}}, "run_times": ["r²SCAN+rVV10 relaxation, perturbation theory with a field and Allen–Feldman sums in our DFT code (101 atoms): 362 s on 16 vCPUs (AMD EPYC)."]}